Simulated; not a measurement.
{"formula": "Cs2SnSb2", "space_group": "Ibam", "property": "band gap", "method": {"name": "HSE06, without phonons or spin–orbit coupling, but for the values that name the coupling", "program": "dft", "known_error": "In our tests on 150 semiconductors to which it gave 1 to 4 eV, HSE06 missed the measured gap by 0.3 eV on average, and was up to about 1 eV too narrow in ionic ones."}, "notes": ["HSE06's band edges were sought on its k-mesh, at points where the ground state's bands lie at or near their edges, and where its own levels pointed to a narrower gap. So a place that symmetry doesn't fix is usually taken from those bands, and is only rough.", "The change that spin–orbit coupling makes to the gap is from HSE06 made self-consistent with it.", "Coordinates of k are in the reciprocal axes of the conventional cell."], "structure": {"cell": {"a": 8.05, "b": 15.502, "c": 7.447}, "sites": [["Cs", "8j", 0.1694, 0.358, 0], ["Sn", "4a", 0, 0, 0.25], ["Sb", "8j", 0.1768, 0.1037, 0]], "relaxed_in": "r²SCAN+rVV10", "starting_structure": "a calculated one, made by putting other elements into a structure from the Materials Project or the Crystallography Open Database and relaxing it with the learned potential PET-OMat"}, "values": {"band_gap_eV": 1.21, "gap_type": "indirect", "valence_top_at": "zone-boundary point k = (0, 1, 0)", "conduction_bottom_at": "near k = (0.21, 0, 0.42)", "least_direct_gap_eV": 1.41, "least_direct_gap_at": "near k = (0, 0.93, 0.38)", "band_gap_with_spin_orbit_eV": 1.23, "least_direct_gap_with_spin_orbit_eV": 1.37}, "ground_state": {"method": "r²SCAN+rVV10", "program": "dft", "energy_above_hull_meV_per_atom": 0, "band_gap_eV": 0.83, "band_gap_with_spin_orbit_eV": 0.85, "magnetic_order": "none"}, "run_times": {"this_property": ["HSE06 single point with band energies, 2 runs (10 atoms): 22 s (12 k-points, bands at 2 k-points) and 29 s (32 k-points, bands at 6 k-points) on 16 vCPUs (Intel Xeon).", "HSE06+SOC single point with band energies (10 atoms, 12 k-points, bands at 2 k-points): 80 s on 32 vCPUs (Intel Xeon).", "Together these used 56 vCPU-minutes."]}}